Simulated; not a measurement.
{"formula": "CuF2", "space_group": "P2_1/c", "property": "relaxed structure and ground state", "method": {"name": "r²SCAN", "program": "dft", "in_general": "The crystal is relaxed with density functional theory in a plane-wave PAW code, using r²SCAN, a meta-GGA functional, with spin. DFT starts from a learned potential's guess (PET-MAD or PET-OMat) where that lies near the starting structure, and from the starting structure too where the guess goes far. A few collinear magnetic orders are tried wherever a moment survives, and the relaxation keeps the starting symmetry unless such an order lowers it. All this is at 0 K, for perfectly ordered crystals, without zero-point energy, spin–orbit coupling, a Hubbard U or long-range dispersion forces."}, "structure": {"cell": {"a": 3.331, "b": 4.528, "c": 5.303, "beta": 120.58}, "sites": [["Cu", "2a", 0, 0, 0], ["F", "4e", 0.2483, 0.1993, 0.7904]], "relaxed_in": "r²SCAN", "starting_structure": "a measured one from the Crystallography Open Database", "before_relaxation": {"space_group": "P2_1/c", "cell": {"a": 3.309, "b": 4.569, "c": 5.362, "beta": 121.11}, "sites": [["Cu", "2a", 0, 0, 0], ["F", "4e", 0.2558, 0.2032, 0.7951]]}}, "values": {"volume_Å3_per_atom": 11.48, "density_g_per_cm3": 4.9, "formation_energy_eV_per_atom": -1.833, "cohesive_energy_eV_per_atom": 3.72, "band_gap_eV": 1.37, "least_direct_gap_eV": 1.56, "magnetic_order": "antiferromagnetic", "net_spin_moment_μB_per_formula_unit": 0.0, "largest_atomic_spin_moment_μB": 0.74}, "measured": ["Measured at an unlisted temperature: a = 3.309 Å, b = 4.569 Å, c = 5.362 Å and β = 121.11° (Fischer et al., Journal of Physics and Chemistry of Solids 35, 1683, 1974; COD 1533167). The relaxed volume is 0.8% smaller. In the measured cell, the relaxed fractional coordinates put every atom within 0.03 Å of its measured place."], "notes_on_the_results": {"notes": ["Relaxed CuF₂: space group P2_1/c, 6 atoms in the primitive cell, 11.48 Å³ per atom, 4.90 g/cm³", "Neighbours: Cu has 6 F (2 at 1.90, 2 at 1.92 and 2 at 2.34 Å) [CuF₆ octahedron, uneven bonds, angles 78 to 102°]. F has 3 Cu (1 at 1.90, 1 at 1.92 and 1 at 2.34 Å, the nearest two 132° apart). The shortest Cu–Cu distance is 3.33 Å.", "The strongest bonds, judged by their lengths, form a three-dimensional network, which would be layers without the Cu–F bonds of 2.34 Å or more.", "Formation energy: −1.833 eV per atom, from fcc Cu (space group Fm-3m) and F₂ molecules.", "Cohesive energy: 3.72 eV per atom, from free atoms. The elements' own are Cu 3.89, F 0.88.", "Magnetism: antiferromagnetic, with no net moment. Spins are opposed in all of the Cu–Cu pairs at 3.33 Å and in all at 3.49 Å. The spins form alternating (1 0 −2) layers, 2.5 Å apart. The moments within atomic spheres, whose radii are about 0.4 of each atom's shortest bond and so grow with it, are Cu ±0.74 μB.", "This is the lowest state found from 11 collinear starts. On the structure relaxed from parallel spins, rougher runs with fewer k-points give the states these energies in meV per Cu, by the share of Cu–Cu pairs that are opposed: this order (all at 3.33 Å, all at 3.47 Å and none at 4.50 Å), −24; none at 3.33 Å, all at 3.47 Å and none at 4.50 Å, −19.1; none at 3.33 Å, half at 3.47 Å and all at 4.50 Å, −12.4; none at 3.33 Å, half at 3.47 Å and none at 4.50 Å, −12.0; parallel, 0. With each relaxed and with the full k-points, this state lies 27 meV per Cu below parallel spins. The list leaves out further states, from −8.4 up.", "Band gap (r²SCAN): 1.37 eV, indirect. The least direct gap is 1.56 eV. That is in the zone of the magnetic cell, which is twice as large as the crystal's primitive cell and folds its bands."]}, "run_times": {"this_calculation": ["r²SCAN single point, 17 runs: from 5 s (6 atoms, 160 k-points, light settings) to 19 s (12 atoms, 80 k-points, spin-polarised, light settings) on 4 vCPUs (Intel Xeon), summing to 3.1 min.", "r²SCAN single point (12 atoms, 96 k-points, spin-polarised, light settings): 5 s on 16 vCPUs (Intel Xeon).", "r²SCAN relaxation, 4 runs (spin-polarised): from 7 s (12 atoms, 294 k-points, 2 steps) to 13 s (12 atoms, 72 k-points, 5 steps) on 16 vCPUs (Intel Xeon), summing to 42 s.", "r²SCAN single point with band energies, 2 runs (12 atoms, 294 k-points, spin-polarised): 20 s (bands at 15 k-points) and 26 s (bands at 153 k-points) on 16 vCPUs (Intel Xeon).", "Together these used 37 vCPU-minutes."]}}